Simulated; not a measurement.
{"property": "XPS core-level shifts at a defect", "host": "4H-SiC", "formula": "SiC", "space_group": "P6_3mc", "defect": "B on a site of C next to Ge on a site of Si", "symbol": "B_C–Ge_Si(-1)", "charge": -1, "series": ["Core-level shifts of B in 4H-SiC", "Core-level shifts of Ge in 4H-SiC", "Core-level shifts of the host's atoms around a guest on a site of C next to Ge on a site of Si in 4H-SiC"], "method": "Every value is calculated by DFT, and not measured, in the plane-wave PAW program VASP 6.6.1. The cell has 160 sites, on a lattice from r²SCAN in our DFT code, with one mean-value k-point, a cutoff of 410 eV, a finer grid for the density than usual and the PAW files B_GW, C, Ge_d_GW and Si_GW. The start is the lowest state of this charge in an earlier search of many sites, shapes and spins, in r²SCAN and HSE06. Its relaxation is in the meta-GGA r²SCAN, as a closed shell. That state's bonds, charges and core levels are used to choose at most three atoms, within 5.5 Å of the defect. On that structure, r²SCAN, the screened hybrid HSE06 and the GGA PBEsol give each one's binding energy as the difference of two total energies (ΔSCF), without and with a whole core hole. Its electron leaves the cell, the valence electrons relax, and the atoms and the other core electrons are held. The hole has no spin, and there is no spin–orbit coupling. Such an energy holds a constant of the PAW file, so only its shift is given, from a reference in the same supercell. Our own code aligns each cell with the perfect one by its far atoms' core levels, and takes out the potential of a charged defect's images, as Kumagai and Oba's point charges (Phys. Rev. B 89, 195205) in the crystal's calculated static permittivity. Bader charges are from critic2, with the smooth valence density summed in the whole density's basins, so they can differ from all-electron ones. The warm-ups start from neutral atoms' density, which in a charged cell draws a harmless warning from VASP's mixer (BRMIX).", "definitions": "A positive shift is to a higher binding energy. It's that between two peaks of one sample, with one Fermi level, in the limit of few defects. A defect that moves the Fermi level also moves all the peaks together, which isn't counted. A charged defect's own potential is counted, with no screening by free carriers or by a nearby defect of the other sign. The initial-state part is from the Kohn–Sham core level in the ground state, and the screening part is the rest, which is negative where the electrons screen the hole better than at the reference. The final state is the one that an SCF with a closed shell reached, and there are no satellites, widths or intensities. Few atoms lie beside a dilute defect, so a shift doesn't show that its peak could be seen. A small v is a vacancy.", "lab_check": "This method missed its lab check, whose mark was a mean miss of 25%. On 36 shifts of a host's atom with one or two known bonds changed, r²SCAN's mean miss was 0.63 eV, or 56% of the measured shifts' mean size (59% in HSE06 and 52% in PBEsol). Of the 34 that were measured at 0.3 eV or more, it gave 33 the right sign and 1 almost no shift, but it gave the smaller shift of Si–H in silicon the wrong sign. All are lines of O, C, Si, Ge or As, so no metal's line was checked, and none was measured at a lone defect in a bulk crystal. They are of the same bond at a surface, at an interface or in a film, where its strain, screening and charge differ. Our shift was too large in 13 of the 14 where our defect was charged (mostly O–H), and too small in 15 of the 22 where it was neutral. On 6 shifts between two forms of a guest, mostly in heavily doped or implanted samples, r²SCAN's mean miss was 2.55 eV (89%), with every sign right. Most of that miss is from two shifts in SiO₂ between forms of opposite charge, which it made about 2.5 times too large.", "known_error": "In our tests in r²SCAN, a cell about twice as large moved 35 shifts at 16 charged defects by a mean 0.02 eV (1.5% of their mean size) and at most 0.08, and 12 shifts at 6 neutral ones by a mean 0.04 eV (6%) and at most 0.15, at a deep defect in silicon. A cutoff of 600 eV with harder PAW files for the light elements moved 20 shifts by a mean 0.01 eV (0.7%). Like atoms' core levels in the perfect cells differ by up to 0.04 eV, and mostly by under 0.01, so a shift of under 0.1 eV means little. Searching 61 defects again, with three times the random moves, found a lower state at 7 of their 183 stable charges (4%).", "notes": ["In our test on one pair of gas molecules, the frozen core of this PAW file for B made the B 1s shift 7% larger than all-electron ΔSCF's in PySCF.", "In our tests on a few gas molecules, the frozen core of this PAW file for Si made Si 2p shifts about 10% larger than all-electron ΔSCF's in PySCF with bonds to F or Cl, and about 20% with bonds to O."], "lines": [{"line": "B 1s", "atom": "B1", "which": "the defect's own B", "neighbours_in_r²SCAN": "3 Si at 1.90 Å and 1 Ge at 1.95 Å", "Bader_charge_in_r²SCAN_e": -2.16, "against": "the line of B_Si(-1) in the same crystal", "shift_eV": {"r²SCAN": -3.8, "HSE06": -3.85, "PBEsol": -3.5}, "agreement_between_methods": "The three methods agree on the sign. They span 0.35 eV, or 9% of their mean size.", "parts_in_r²SCAN_eV": {"initial_state": -3.53, "screening": -0.27}, "alignment_and_images_included_in_r²SCAN_eV": 0.05, "reference_sites_in_r²SCAN": [{"neighbours": "4 C at 1.77 to 1.78 Å", "Bader_charge_e": 1.73}]}, {"line": "Ge 2p", "atom": "Ge2", "which": "the defect's own Ge", "neighbours_in_r²SCAN": "1 B at 1.95 Å and 3 C at 1.97 to 1.98 Å", "Bader_charge_in_r²SCAN_e": 1.13, "against": "the line of Ge_Si(0) in the same crystal", "shift_eV": {"r²SCAN": -1.08, "HSE06": -1.09, "PBEsol": -1.02}, "agreement_between_methods": "The three methods agree on the sign. They span 0.07 eV, or 7% of their mean size.", "parts_in_r²SCAN_eV": {"initial_state": -0.98, "screening": -0.1}, "alignment_and_images_included_in_r²SCAN_eV": -0.34, "reference_sites_in_r²SCAN": [{"neighbours": "4 C at 1.96 Å", "Bader_charge_e": 1.49}]}, {"line": "Si 2p", "atom": "Si4", "which": "the Si whose bonds the defect changes most, or one of several such, which is on or near a site of its own, 1.9 Å from the nearest part of the defect", "neighbours_in_r²SCAN": "1 B at 1.90 Å and 3 C at 1.90 to 1.91 Å", "Bader_charge_in_r²SCAN_e": 2.6, "against": "the line of Si on the same kind of site in the perfect crystal", "shift_eV": {"r²SCAN": -1.19, "HSE06": -1.19, "PBEsol": -1.12}, "shift_from_the_mean_line_of_all_its_sites_eV": {"r²SCAN": -1.17, "HSE06": -1.17, "PBEsol": -1.1}, "agreement_between_methods": "The three methods agree on the sign. They span 0.07 eV, or 6% of their mean size.", "parts_in_r²SCAN_eV": {"initial_state": -1.1, "screening": -0.09}, "alignment_and_images_included_in_r²SCAN_eV": -0.36, "reference_sites_in_r²SCAN": [{"share": 0.5, "neighbours": "4 C at 1.88 to 1.89 Å", "Bader_charge_e": 2.77, "shift_from_the_mean_eV": -0.02}, {"is_this_atom's": true, "share": 0.5, "neighbours": "4 C at 1.89 to 1.90 Å", "Bader_charge_e": 2.76, "shift_from_the_mean_eV": 0.02}]}], "structure_in_r²SCAN": {"shape": "One B lies on a 4-fold site of C, with 3 Si at 1.90 Å and 1 Ge at 1.95 Å. One Ge lies on a 4-fold site of Si, with 1 B at 1.95 Å and 3 C at 1.97 to 1.98 Å. Those two atoms are 1.95 Å apart. The site of C that holds B is of kind 2 of 2, which has 4 Si at 1.89 Å in the perfect crystal. The site of Si that holds Ge is of kind 2 of 2, which has 4 C at 1.89 to 1.90 Å in the perfect crystal.", "largest_force_eV_per_Å": 0.03, "triplet_above_the_closed_shell_at_this_structure_and_k_point_eV": 2.8, "nearest_and_most_shifted_atoms": {"columns": "atom, x, y and z (Å from the defect's middle), Bader charge (e), and initial-state shift (eV; B 1s, C 1s, Ge 2p and Si 2p) from its own site in the perfect crystal, or for one of the defect's own atoms from its reference", "rows": ["B1 0.000 -0.918 -0.325 -2.16 -3.53", "Ge2 0.000 0.919 0.325 +1.13 -0.98", "Si3 1.563 -1.775 0.330 +2.61 -1.12", "Si4 -1.565 -1.776 0.330 +2.60 -1.10", "Si5 0.001 -0.872 -2.228 +2.62 -1.08", "C6 -1.607 1.855 -0.332 -2.50 -0.42", "C7 1.611 1.859 -0.330 -2.49 -0.40", "C8 0.000 0.930 2.309 -2.50 -0.38", "C9 1.559 -3.558 -0.308 -2.78 -0.50", "C10 -1.559 -3.564 -0.309 -2.78 -0.48", "C11 0.002 -2.662 -2.856 -2.77 -0.47", "Si12 0.000 -0.871 2.838 +2.77 -0.39", "Si13 -1.553 3.587 0.318 +2.78 -0.42", "Si14 -3.087 0.913 0.317 +2.77 -0.39", "Si15 3.089 0.915 0.320 +2.77 -0.39", "Si16 1.553 3.594 0.318 +2.77 -0.41", "C17 -3.110 -0.865 -0.307 -2.77 -0.46", "C18 -1.551 0.032 -2.852 -2.77 -0.46"]}, "references": {"B_Si(-1)": "One B lies on a 4-fold site of Si, with 4 C at 1.77 to 1.78 Å. The site of Si that holds B is of kind 2 of 2, which has 4 C at 1.89 to 1.90 Å in the perfect crystal.", "Ge_Si(0)": "One Ge lies on a 4-fold site of Si, with 4 C at 1.96 Å. The site of Si that holds Ge is of kind 2 of 2, which has 4 C at 1.89 to 1.90 Å in the perfect crystal."}, "primitive_cell_Å": ["3.0779 0.0000 0.0000", "-1.5390 2.6655 0.0000", "0.0000 0.0000 10.0772"], "supercell_matrix": [[0, 4, 0], [2, -1, -1], [-5, -2, 0]], "nearest_image_Å": 12.3}, "run_times": ["r²SCAN relaxation in VASP, with core levels and a triplet's single point, 3 runs (160 atoms): 340 to 444 s each on 16 vCPUs (AMD EPYC).", "r²SCAN relaxation of the perfect cell in VASP, with core levels (160 atoms): 178 s on 16 vCPUs (AMD EPYC).", "r²SCAN single point in VASP, and its Bader charges in critic2, 4 runs (160 atoms): 301 to 429 s each on 16 vCPUs (AMD EPYC, Intel Xeon).", "r²SCAN single points without a core hole and with each, in VASP, from a semilocal warm-up, 5 runs (160 atoms): 207 to 1,471 s each on 16 vCPUs (AMD EPYC, Intel Xeon).", "HSE06 single point without a core hole, in VASP, from a semilocal warm-up, 4 runs (160 atoms): 427 to 746 s each on 16 vCPUs (AMD EPYC).", "HSE06 single point with a core hole, in VASP, from a semilocal warm-up, 9 runs (160 atoms): 405 to 798 s each on 16 vCPUs (AMD EPYC, Intel Xeon).", "PBEsol single points without a core hole and with each, in VASP, from a semilocal warm-up, 5 runs (160 atoms): 99 to 283 s each on 16 vCPUs (AMD EPYC, Intel Xeon).", "PBEsol single point without a core hole, in VASP, from a semilocal warm-up (160 atoms): 79 s on 16 vCPUs (AMD EPYC)."]}